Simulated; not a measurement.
{"formula": "Sr2ScAlS5", "space_group": "Cmc2_1", "property": "second-order optical susceptibility", "method": {"name": "r²SCAN perturbation theory to third order, for the electrons at low frequency with the ions held", "program": "The DFT code, with our own scripts for the figures over directions", "known_error": "In our tests on 17 crystals with gaps over 1.5 eV in r²SCAN, a main entry was typically 15% from the one measured with infrared light and at worst 3 times it, in NaNO₂, and small entries were far rougher."}, "notes": ["The response has local fields but no excitons, and keeps r²SCAN's own gap, which is about 2.3 eV on its k-mesh, though a mesh can miss the band edges.", "d is half of χ⁽²⁾, in Voigt's notation with x, y and z along a, b and c. Symmetry, and Kleinman's at low frequency, gives the entries that aren't listed, and all change sign in the inverted crystal.", "A powder's d is Kurtz and Perry's root mean square over orientations, which ignores phase matching. The largest d is a size, without its sign.", "Miller's ratio is the powder's d over the cube of the mean linear susceptibility.", "The remaining notes are on the crystal's structure and ground state.", "The gap in r²SCAN is typically 20 to 30% too narrow, by our tests."], "structure": {"cell": {"a": 3.864, "b": 17.317, "c": 12.316}, "sites": [["Sr", "4a", 0, 0.1164, 0], ["Sr", "4a", 0, 0.1298, 0.3616], ["Sc", "4a", 0, 0.2101, 0.6544], ["Al", "4a", 0, 0.4393, 0.2479], ["S", "4a", 0, 0.0495, 0.647], ["S", "4a", 0, 0.2919, 0.0176], ["S", "4a", 0, 0.3132, 0.3019], ["S", "4a", 0, 0.3516, 0.6769], ["S", "4a", 0, 0.5007, 0.4039]], "relaxed_in": "r²SCAN", "starting_structure": "a calculated one from the Alexandria database"}, "values": {"powder_d_pm_per_V": 3.09, "largest_d_with_pump_and_harmonic_polarised_alike_pm_per_V": 4.6, "light_polarised_for_that_d": "at θ = 51° from z and φ = 90° from x", "d_pm_per_V": {"d32": 3.67, "d31": -3.41, "d33": 1.7}, "refractive_indices_for_light_polarised": {"along a": 2.306, "along b": 2.248, "along c": 2.213}, "miller_ratio_pm_per_V": 0.045}, "ground_state": {"method": "r²SCAN", "program": "dft", "energy_above_hull_meV_per_atom": 12, "magnetic_order": "none"}, "run_times": {"this_property": ["r²SCAN DFPT Raman tensors and χ⁽²⁾ with their ground state (18 atoms, 24 k-points, further k-points of its own for the field's response): 6.4 min on 16 vCPUs (Intel Xeon)."]}}